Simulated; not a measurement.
{"formula": "Ba3La2(CO3)5F2", "space_group": "C2/m", "property": "refractive index and optical absorption", "method": {"name": "r²SCAN by independent particles, moved to HSE06's gap, without excitons, local fields, phonons or spin–orbit coupling", "program": "dft", "known_error": "In our tests on 54 crystals with direct gaps over 1.2 eV, it missed the refractive index measured below the gap by 3% on average, while Abbe numbers were about a quarter too high, and absorption near the edge was often only half the measured."}, "notes": ["Local fields, which are strong in a molecule or a molecular ion, would lower the index most along its bonds, and can halve the birefringence, though they hardly changed a carbonate's. r²SCAN misplaces the f levels of La, so the transitions from or to them are unreliable.", "The onsets share the error of HSE06's gap. In our tests on 19 crystals other than halides to which it gave over 6 eV, HSE06 missed the measured gap, mostly an edge of absorption, by 0.65 eV on average, and was usually too narrow.", "Coordinates of k are in the reciprocal axes of the conventional cell.", "The remaining notes are on the crystal's structure and ground state.", "The gap in r²SCAN is typically 20 to 30% too narrow, by our tests."], "values": {"refractive_index_at_long_wavelengths": 1.69, "electronic_permittivity": 2.86, "refractive_index_at_589_nm": 1.71, "refractive_index_at_589_nm_by_polarisation": {"at 12° from c": 1.61, "along b": 1.75, "at 17° from a": 1.75}, "birefringence_at_long_wavelengths": 0.136, "birefringence_at_589_nm": 0.143, "abbe_number": 68, "onset_of_direct_absorption_at_1_per_μm_eV": 6.73, "onset_above_band_gap_eV": 0.34, "onset_of_direct_absorption_at_10_per_μm_eV": 7.87, "direct_absorption_at_589_nm_per_μm": 0, "efficiency_of_an_ideal_solar_cell_0.5_μm_thick_by_direct_absorption_percent": 0.0}, "structure": {"cell": {"a": 21.49, "b": 5.106, "c": 13.275, "beta": 94.81}, "sites": [["Ba", "2a", 0, 0, 0], ["Ba", "2d", 0, 0.5, 0.5], ["Ba", "4i", 0.1862, 0, 0.5954], ["Ba", "4i", 0.3075, 0, 0.8995], ["La", "4i", 0.1001, 0, 0.3155], ["La", "4i", 0.3948, 0, 0.2121], ["C", "4i", 0.0414, 0, 0.6996], ["C", "4i", 0.1503, 0, 0.9612], ["C", "4i", 0.254, 0, 0.2244], ["C", "4i", 0.3391, 0, 0.5969], ["C", "4i", 0.4516, 0, 0.8545], ["O", "4i", 0.0993, 0, 0.7336], ["O", "4i", 0.1943, 0, 0.2194], ["O", "4i", 0.2058, 0, 0.0036], ["O", "4i", 0.3974, 0, 0.6305], ["O", "4i", 0.4905, 0, 0.1131], ["O", "8j", 0.0125, 0.2182, 0.6858], ["O", "8j", 0.0779, 0.2817, 0.1584], ["O", "8j", 0.1211, 0.2178, 0.9426], ["O", "8j", 0.1895, 0.2808, 0.4167], ["O", "8j", 0.2153, 0.2832, 0.7754], ["F", "4i", 0.073, 0, 0.4861], ["F", "4i", 0.3747, 0, 0.388]], "relaxed_in": "r²SCAN", "starting_structure": "a measured one from the Crystallography Open Database"}, "ground_state": {"method": "r²SCAN", "program": "dft", "energy_above_hull_meV_per_atom": 0, "magnetic_order": "none"}, "notes_on_the_results": {"notes": ["Every transition is moved up by 1.68 eV, which makes the least direct gap 6.45 eV, as in HSE06. The band gap in HSE06 is 6.39 eV, and without phonons nothing is absorbed between the two.", "The transition across r²SCAN's least direct gap, at the zone-boundary point k = (1, 0, 0), is forbidden or nearly so: its Kane energy 2|p|²/m is under 0.01 eV. The first transition at that point whose mean Kane energy is 1 eV or more lies 2.17 eV higher.", "Some polarisation reaches 1 per μm at 6.63 eV, and at 6.84 eV all of them do, a spread of 0.21 eV. The first polarisation lies along b and the last at 26° from c, 90° apart.", "Up to 13 eV, the mean ε₂, smoothed, has peaks of 4.6 at 9.5 eV and 3.1 at 12.2 eV."]}, "run_times": {"this_property": ["HSE06 single point with band energies (54 atoms, 10 k-points, bands at 4 k-points): 41 s on 32 vCPUs (AMD EPYC).", "r²SCAN single point with independent-particle optics, 2 runs (54 atoms, 36 k-points): 40 s (1 k-point for the optics, 177 empty bands) and 33 min (235 empty bands) on 16 vCPUs (AMD EPYC).", "Together these used 9.4 vCPU-hours."]}}